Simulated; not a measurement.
{"property": "hyperfine couplings of a paramagnetic defect, as ESR and ENDOR would see them", "host": "bulk hexagonal BN", "formula": "BN", "defect": "O on a site of N next to Si on a site of B", "symbol": "O_N–Si_B", "charge": 1, "spin_S": "1/2", "method": "Every coupling is calculated by DFT, and not measured, in the plane-wave PAW program VASP 6.6.1 (a patched build), with the tensors as in Szász, Hornos, Marsman and Gali (Phys. Rev. B 88, 075202). Each is under its method's name: the screened hybrid HSE06; DD-PBE0, an unscreened hybrid with a share of 1/ε∞ = 0.262 of exact exchange (with ε∞ from r²SCAN in our DFT code); the meta-GGA r²SCAN; or the GGA PBEsol. With less exact exchange a trapped carrier tends to spread further. The cell has 168 sites, on the measured lattice (Wyckoff, Crystal Structures, volume 1, 1963), with the Γ point alone, a cutoff of 400 eV and the PAW files B, N, O and Si_GW. The starting structure and the spin came from an earlier search over sites, shapes and spins, in r²SCAN and HSE06 in our DFT code. HSE06 relaxed it at that spin, aiming at forces under 0.05 eV/Å. Each method was then made self-consistent at that one structure and spin, from HSE06's orbitals. The contact term includes VASP's perturbative term for the core's polarisation at B, N and O, which VASP finds with a GGA's potential in every method. It leaves out the frozen core's polarisation at Si. The calculation is scalar-relativistic, with no spin–orbit coupling, and so has no g shift and no orbital term. It has no vibrations either. Nuclear spins, moments and abundances are from EasySpin's table, after Stone (IAEA INDC(NDS)-0658 and 0650).", "lab_check": "For nuclei other than transition-metal guests' own, the method passed its check against 73 measured couplings of 45 centres: HSE06's median error in a coupling's size was 7%, with 65 within 30%. DD-PBE0's was 7%, r²SCAN's 10% and PBEsol's 19%. HSE06's median error in 16 measured quadrupole couplings' sizes was 8%, and 58 of 71 centres had the point group of their source's model. Signs weren't checked, and many of the measured values were read from abstracts or from others' tables. Another 8 measured centres have no finished calculation.", "known_error": "In tests in HSE06 on a few centres, the largest coupling of the atom with the most spin changed by up to 7% in a cell twice as large (5 centres, in SiC, AlN, Si₃N₄ and HfO₂), by up to 3% with a higher cutoff and finer grids (9 centres), and by under 1% when relaxed further (10). In the first two of those tests, weaker couplings changed by up to 11% and 6%. All of those were at the Γ point. For five more centres in smaller cells of InGaZnO₄, In₂O₃ and ZnO, three of them at a mean-value point, the higher cutoff and finer grids changed none by over 4%. In narrower gaps the spin reaches further, and the errors are larger: for Se⁺ in Si, in PBEsol, 512 sites on a mesh changed the nearest Si's coupling by about 20%, and a weaker one by over a factor of two. Each PAW file was tested on a few small radicals or free ions, against all-electron X2C in PySCF in the same functional, with the coupling's operator by our own code. Each isotope below has VASP's error in a for the worst test with s-like spin, and for the worst with pure p or d spin, whose a comes from polarisation alone, where there was such a test. Those errors are percentages of the all-electron HSE06 value, and a positive one lies on the side away from zero. With p or d spin, much of r²SCAN's and PBEsol's difference from HSE06 in a is this error in the core's treatment, so b and the atoms' spins compare the functionals more fairly. The field gradients weren't tested in that way. Quadrupole couplings of B, Zn, Ga, Ge and In may be somewhat off. Searching 61 defects again, with three times the random moves, found a lower state at 7 of their 183 stable charges (4%).", "definitions": "Couplings are for H = S·A·I, with the state's whole spin S, and include the sign of the isotope's magnetic moment. The isotropic part a is the contact term. The axial part b is half of the dipolar principal value of largest size, so an axial tensor has a + 2b along its axis and a − b across it. At g = 2, 28.0 MHz splits a line by 1 mT. Vzz is the electric field gradient's principal value of largest size, and η is |Vxx − Vyy|/|Vzz|. In the methods other than HSE06, b and Vzz are from the principal values whose axes lie nearest to HSE06's. An atom's spin is the net spin, in electrons, of all the space that is nearer to it than to any other atom, so a vacancy's is shared among its neighbours. The parts by angular momentum are those within its PAW sphere, which misses much of a diffuse orbital and can take in some of a neighbour's. Places are in Å from the defect's middle. They and the axes are in the Cartesian frame of the primitive cell below. A small v is a vacancy.", "structure_in_HSE06": {"in_words": "One O lies on a 3-fold site of N, with 2 B at 1.47 Å and 1 Si at 1.75 Å. One Si lies 0.65 Å from a 3-fold site of B, with 2 N at 1.68 Å and 1 O at 1.75 Å. Those two atoms are 1.75 Å apart.", "atoms_as_element_x_y_z_spin": ["O 0.00 0.77 0.41 0.07", "Si 0.00 -0.77 -0.41 0.58", "B 1.31 1.44 0.36 0.01", "B -1.31 1.44 0.36 0.01", "N 1.35 -1.57 0.18 0.07", "N -1.35 -1.57 0.18 0.07"]}, "spin_on_all_atoms_by_element": {"HSE06": {"B": 0.08, "N": 0.27, "O": 0.07, "Si": 0.58}, "DD-PBE0": {"B": 0.08, "N": 0.27, "O": 0.07, "Si": 0.58}, "r²SCAN": {"B": 0.08, "N": 0.27, "O": 0.07, "Si": 0.58}, "PBEsol": {"B": 0.1, "N": 0.28, "O": 0.07, "Si": 0.55}}, "isotopes": {"²⁹Si": {"I": "1/2", "γ/2π_MHz/T": -8.465, "natural_abundance_percent": 4.6832, "tests_on_radicals": {"with s-like spin": {"all_electron_a_in_HSE06_MHz": -416, "VASP's_error_percent": {"HSE06": 1, "r²SCAN": -5, "PBEsol": 2}}, "with pure p spin": {"all_electron_a_in_HSE06_MHz": -145, "VASP's_error_percent": {"HSE06": 3, "r²SCAN": -15, "PBEsol": 8}}, "VASP's_error_in_b_in_HSE06_percent": -1}}, "¹⁷O": {"I": "5/2", "γ/2π_MHz/T": -5.774, "Q_barn": -0.0256, "natural_abundance_percent": 0.038, "tests_on_radicals": {"with s-like spin": {"all_electron_a_in_HSE06_MHz": -275, "VASP's_error_percent": {"HSE06": 3, "r²SCAN": 15, "PBEsol": 6}}, "with pure p spin": {"all_electron_a_in_HSE06_MHz": -58.8, "VASP's_error_percent": {"HSE06": 5, "r²SCAN": 69, "PBEsol": 19}}, "VASP's_error_in_b_in_HSE06_percent": 2}}, "¹⁴N": {"I": "1", "γ/2π_MHz/T": 3.078, "Q_barn": 0.02044, "natural_abundance_percent": 99.632, "tests_on_radicals": {"with s-like spin": {"all_electron_a_in_HSE06_MHz": 127, "VASP's_error_percent": {"HSE06": 2, "r²SCAN": 13, "PBEsol": 5}}, "with pure p spin": {"all_electron_a_in_HSE06_MHz": 26.2, "VASP's_error_percent": {"HSE06": 6, "r²SCAN": 67, "PBEsol": 22}}, "VASP's_error_in_b_in_HSE06_percent": 3}}, "¹¹B": {"I": "3/2", "γ/2π_MHz/T": 13.663, "Q_barn": 0.04059, "natural_abundance_percent": 80.1, "tests_on_radicals": {"with s-like spin": {"all_electron_a_in_HSE06_MHz": 375, "VASP's_error_percent": {"HSE06": 1, "r²SCAN": 2, "PBEsol": 4}}, "with pure p spin": {"all_electron_a_in_HSE06_MHz": -22.0, "VASP's_error_percent": {"HSE06": 99, "r²SCAN": -81, "PBEsol": 5}}, "VASP's_error_in_b_in_HSE06_percent": 2}}}, "about_the_shells": "No symmetry was imposed on the runs. The approximate point group has those of the crystal's operations that keep the nearby atoms within 0.07 Å (0.2 Å in a flexible network, if its bonds match), and the main spins and their couplings within 15%, in HSE06 or on a mesh if one was run. Spins and tensors are averaged over it, since the supercell and its k-point often have less symmetry than the defect. Where they split like nuclei by more than that, the group found is too low. A shell is the nuclei of one element that lie about as far from the defect's middle and whose principal values match within about 5% of the largest, by symmetry or by chance. Its values are their mean, and its place, neighbours and axis are those of one of them. Only the defect's own atoms, those with the most spin and the most strongly coupled are given, and none that lies nearly as close to the defect's image in the next cell. The values are for one frozen structure, whose spin can be gathered on fewer atoms than ESR finds. A real centre that hops or tunnels between like distortions shows their average, and one on another of the host's sites may differ.", "approximate_point_group": "Cs", "shells": [{"nucleus": "²⁹Si", "count": 1, "role": "the defect's own and the one with the most spin in HSE06", "place_Å": "0.00 -0.77 -0.41", "neighbours": "2 N at 1.68 Å and 1 O at 1.75 Å", "spin_on_each_atom": {"HSE06": 0.582, "DD-PBE0": 0.583, "r²SCAN": 0.583, "PBEsol": 0.549}, "spin_in_its_sphere_in_HSE06": {"s": 0.119, "p": 0.178, "d": 0.01}, "isotropic_a_MHz": {"HSE06": -1094, "DD-PBE0": -1097, "r²SCAN": -1114, "PBEsol": -1032}, "axial_b_MHz": {"HSE06": -62.4, "DD-PBE0": -62.7, "r²SCAN": -62.0, "PBEsol": -57.2}, "principal_values_in_HSE06_MHz": [-1219, -1032, -1031], "axis_of_b_in_HSE06": "0.00 -0.37 0.93"}, {"nucleus": "¹⁷O", "count": 1, "role": "the defect's own", "place_Å": "0.00 0.77 0.41", "from_the_nearest_atom_with_the_most_spin_Å": 1.75, "neighbours": "2 B at 1.47 Å and 1 Si at 1.75 Å", "spin_on_each_atom": {"HSE06": 0.072, "DD-PBE0": 0.072, "r²SCAN": 0.072, "PBEsol": 0.072}, "spin_in_its_sphere_in_HSE06": {"s": 0.008, "p": 0.044}, "isotropic_a_MHz": {"HSE06": -74.1, "DD-PBE0": -74.2, "r²SCAN": -77.6, "PBEsol": -74.0}, "core's_part_of_a_in_HSE06_MHz": 7.2, "axial_b_MHz": {"HSE06": -10.3, "DD-PBE0": -10.4, "r²SCAN": -10.4, "PBEsol": -9.66}, "principal_values_in_HSE06_MHz": [-94.8, -64.1, -63.5], "axis_of_b_in_HSE06": "0.00 0.43 0.90", "quadrupole_coupling_eQVzz/h_MHz": {"HSE06": 4.96, "DD-PBE0": 4.96, "r²SCAN": 4.73, "PBEsol": 4.66}, "η_in_HSE06": 0.73}, {"nucleus": "¹⁴N", "count": 1, "place_Å": "-0.01 -0.85 -3.32", "from_the_nearest_atom_with_the_most_spin_Å": 2.91, "neighbours": "3 B at 1.45 to 1.46 Å", "spin_on_each_atom": {"HSE06": 0.103, "DD-PBE0": 0.103, "r²SCAN": 0.103, "PBEsol": 0.102}, "spin_in_its_sphere_in_HSE06": {"s": 0.007, "p": 0.062}, "isotropic_a_MHz": {"HSE06": 17.0, "DD-PBE0": 17.1, "r²SCAN": 20.1, "PBEsol": 15.3}, "core's_part_of_a_in_HSE06_MHz": -4.72, "axial_b_MHz": {"HSE06": 5.15, "DD-PBE0": 5.17, "r²SCAN": 5.35, "PBEsol": 4.91}, "principal_values_in_HSE06_MHz": [27.3, 11.9, 11.8], "axis_of_b_in_HSE06": "0.00 0.08 1.00", "quadrupole_coupling_eQVzz/h_MHz": {"HSE06": 0.11, "DD-PBE0": 0.09, "r²SCAN": 0.14, "PBEsol": 0.37}, "η_in_HSE06": 0.16}, {"nucleus": "¹⁴N", "count": 2, "place_Å": "-1.35 -1.57 0.18", "from_the_nearest_atom_with_the_most_spin_Å": 1.68, "neighbours": "2 B at 1.43 to 1.44 Å and 1 Si at 1.68 Å", "spin_on_each_atom": {"HSE06": 0.065, "DD-PBE0": 0.065, "r²SCAN": 0.064, "PBEsol": 0.066}, "spin_in_its_sphere_in_HSE06": {"s": 0.007, "p": 0.044}, "isotropic_a_MHz": {"HSE06": 18.2, "DD-PBE0": 18.3, "r²SCAN": 20.0, "PBEsol": 17.3}, "core's_part_of_a_in_HSE06_MHz": -3.26, "axial_b_MHz": {"HSE06": 3.78, "DD-PBE0": 3.79, "r²SCAN": 3.83, "PBEsol": 3.63}, "principal_values_in_HSE06_MHz": [25.8, 14.6, 14.3], "axis_of_b_in_HSE06": "-0.41 -0.37 0.83", "quadrupole_coupling_eQVzz/h_MHz": {"HSE06": -1.3, "DD-PBE0": -1.31, "r²SCAN": -1.3, "PBEsol": -1.21}, "η_in_HSE06": 0.3}, {"nucleus": "¹¹B", "count": 2, "place_Å": "-1.26 -1.58 -3.25", "from_the_nearest_atom_with_the_most_spin_Å": 3.21, "neighbours": "3 N at 1.44 to 1.45 Å", "spin_on_each_atom": {"HSE06": 0.006, "DD-PBE0": 0.006, "r²SCAN": 0.006, "PBEsol": 0.009}, "spin_in_its_sphere_in_HSE06": {"p": 0.001}, "isotropic_a_MHz": {"HSE06": -1.73, "DD-PBE0": -1.73, "r²SCAN": -1.71, "PBEsol": -1.36}, "core's_part_of_a_in_HSE06_MHz": -0.17, "axial_b_MHz": {"HSE06": 1.08, "DD-PBE0": 1.08, "r²SCAN": 1.08, "PBEsol": 1.11}, "principal_values_in_HSE06_MHz": [-3.35, -2.28, 0.44], "axis_of_b_in_HSE06": "0.55 0.41 0.73", "quadrupole_coupling_eQVzz/h_MHz": {"HSE06": 3.7, "DD-PBE0": 3.72, "r²SCAN": 3.73, "PBEsol": 3.43}, "η_in_HSE06": 0.05}, {"nucleus": "¹¹B", "count": 2, "place_Å": "-1.31 1.44 0.36", "from_the_nearest_atom_with_the_most_spin_Å": 2.68, "neighbours": "2 N at 1.40 to 1.43 Å and 1 O at 1.47 Å", "spin_on_each_atom": {"HSE06": 0.005, "DD-PBE0": 0.005, "r²SCAN": 0.005, "PBEsol": 0.007}, "isotropic_a_MHz": {"HSE06": -1.39, "DD-PBE0": -1.39, "r²SCAN": -1.18, "PBEsol": -1.24}, "core's_part_of_a_in_HSE06_MHz": -0.13, "axial_b_MHz": {"HSE06": 0.83, "DD-PBE0": 0.83, "r²SCAN": 0.81, "PBEsol": 0.77}, "principal_values_in_HSE06_MHz": [-2.72, -1.7, 0.27], "axis_of_b_in_HSE06": "-0.57 0.69 0.45", "quadrupole_coupling_eQVzz/h_MHz": {"HSE06": -3.39, "DD-PBE0": -3.4, "r²SCAN": -3.45, "PBEsol": -3.16}, "η_in_HSE06": 0.87}, {"nucleus": "¹¹B", "count": 2, "place_Å": "-2.56 -0.82 0.26", "from_the_nearest_atom_with_the_most_spin_Å": 2.65, "neighbours": "3 N at 1.42 to 1.47 Å", "spin_on_each_atom": {"HSE06": 0.006, "DD-PBE0": 0.006, "r²SCAN": 0.005, "PBEsol": 0.007}, "spin_in_its_sphere_in_HSE06": {"p": 0.002}, "isotropic_a_MHz": {"HSE06": -1.34, "DD-PBE0": -1.34, "r²SCAN": -1.15, "PBEsol": -1.02}, "core's_part_of_a_in_HSE06_MHz": -0.46, "axial_b_MHz": {"HSE06": 0.74, "DD-PBE0": 0.74, "r²SCAN": 0.74, "PBEsol": 0.72}, "principal_values_in_HSE06_MHz": [-2.66, -1.49, 0.13], "axis_of_b_in_HSE06": "0.79 0.05 -0.61", "quadrupole_coupling_eQVzz/h_MHz": {"HSE06": 3.69, "DD-PBE0": 3.71, "r²SCAN": 3.72, "PBEsol": 3.41}, "η_in_HSE06": 0.16}, {"nucleus": "¹¹B", "count": 1, "place_Å": "-0.01 0.60 -3.22", "from_the_nearest_atom_with_the_most_spin_Å": 3.13, "neighbours": "3 N at 1.44 to 1.46 Å", "spin_on_each_atom": {"HSE06": 0.02, "DD-PBE0": 0.02, "r²SCAN": 0.018, "PBEsol": 0.023}, "spin_in_its_sphere_in_HSE06": {"p": -0.003}, "isotropic_a_MHz": {"HSE06": -0.89, "DD-PBE0": -0.87, "r²SCAN": -0.75, "PBEsol": -0.3}, "core's_part_of_a_in_HSE06_MHz": 0.54, "axial_b_MHz": {"HSE06": 1.05, "DD-PBE0": 1.05, "r²SCAN": 1.02, "PBEsol": 1.11}, "principal_values_in_HSE06_MHz": [-2.36, -1.53, 1.21], "axis_of_b_in_HSE06": "0.00 -0.67 0.74", "quadrupole_coupling_eQVzz/h_MHz": {"HSE06": 3.74, "DD-PBE0": 3.76, "r²SCAN": 3.77, "PBEsol": 3.47}, "η_in_HSE06": 0.04}], "agreement_between_methods": {"about": "Each is against HSE06. The overlap is 1 − Σ|s − s′|/Σ(|s| + |s′|) over all atoms, and is 1 where their spins are the same. The counts and the mean are over the shells above that have a principal value of 5 MHz or more in HSE06, and the mean is of the changes' sizes, in the principal value whose axis lies nearest to that of HSE06's largest. DD-PBE0 has nearly HSE06's share of exact exchange in this host, so their agreement is little test.", "DD-PBE0": {"overlap_of_the_atoms'_spins": 1.0, "shells_with_the_same_sign_of_a": "4 of 4", "same_strongest_shell": true, "mean_change_in_the_largest_principal_value_percent": 0}, "r²SCAN": {"overlap_of_the_atoms'_spins": 0.99, "shells_with_the_same_sign_of_a": "4 of 4", "same_strongest_shell": true, "mean_change_in_the_largest_principal_value_percent": 6}, "PBEsol": {"overlap_of_the_atoms'_spins": 0.96, "shells_with_the_same_sign_of_a": "4 of 4", "same_strongest_shell": true, "mean_change_in_the_largest_principal_value_percent": 5}}, "host_crystal": {"space_group": "P6_3/mmc", "primitive_cell_Å": ["2.5040 0.0000 0.0000", "-1.2520 2.1685 0.0000", "0.0000 0.0000 6.6610"], "supercell_matrix": [[-2, 3, -1], [-2, 3, 1], [5, 3, -1]], "nearest_image_Å": 12.8}, "run_times": ["a rough start in PBEsol or PBEsol+U, an HSE06 relaxation, and the couplings in HSE06 and then in the three other methods, in VASP (168 atoms): 1,303 s on 16 vCPUs (AMD EPYC)."]}